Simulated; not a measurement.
{"formula": "NaLaGa4S8", "space_group": "Fddd", "property": "effective masses", "method": {"name": "r²SCAN without spin–orbit coupling or phonons, as the bare bands' conductivity masses, averaged over each edge's carriers at 300 K", "program": "The DFT code and BoltzTraP2 26.3.1", "known_error": "In our tests against HSE06 with spin–orbit coupling, r²SCAN's mean masses were 8% off for the electrons of 12 semiconductors and 13% off for the holes of nine, which were mostly too light."}, "notes": ["A carrier's mass is the harmonic mean over directions.", "The distance to the next band is the least at one k-point, among the states within 0.1 eV of the edge.", "The remaining notes are on the crystal's structure and ground state.", "The gap in r²SCAN is typically 20 to 30% too narrow, by our tests."], "values": {"electron_mass_mₑ": 0.75, "electron_masses_by_direction_mₑ": {"along c": 0.6, "along a": 0.65, "along b": 1.3}, "electron_density_of_states_mass_mₑ": 0.78, "effective_density_of_conduction_states_at_300_K_per_cm3": 1.7e+19, "conduction_bottom_at": "Γ", "distance_to_the_next_conduction_band_eV": 0.43, "hole_mass_mₑ": 1.5, "hole_masses_by_direction_mₑ": {"along c": 0.89, "along a": 2.0, "along b": 2.4}, "hole_density_of_states_mass_mₑ": 1.8, "effective_density_of_valence_states_at_300_K_per_cm3": 5.9e+19, "valence_top_at": "Γ", "distance_to_the_next_valence_band_eV": 0.0}, "structure": {"origin_choice": 2, "cell": {"a": 12.205, "b": 20.365, "c": 20.518}, "sites": [["Na", "16g", 0.125, 0.125, 0.3719], ["La", "8a", 0.125, 0.125, 0.125], ["La", "8b", 0.125, 0.125, 0.625], ["Ga", "32h", 0.0855, 0.3047, 0.2501], ["Ga", "32h", 0.1244, 0.2612, 0.7522], ["S", "32h", 0.0034, 0.3438, 0.4974], ["S", "32h", 0.0022, 0.0016, 0.0838], ["S", "32h", 0.0042, 0.0019, 0.5834], ["S", "32h", 0.0149, 0.0802, 0.751]], "relaxed_in": "r²SCAN", "starting_structure": "a calculated one from the Materials Project"}, "ground_state": {"method": "r²SCAN", "program": "dft", "energy_above_hull_meV_per_atom": 0, "magnetic_order": "none"}, "run_times": {"this_property": ["r²SCAN single point with band energies, 6 runs (56 atoms, 2×2×2 k-mesh): from 17 s (bands at 12 k-points) to 5.6 min (bands at 320 k-points) on 16 vCPUs (AMD EPYC), summing to 16 min.", "BoltzTraP2, band interpolation and Boltzmann transport (56 atoms, 12 bands, 330 irreducible k-points): 5 s on 4 vCPUs (AMD EPYC).", "Together these used 4.3 vCPU-hours."]}}